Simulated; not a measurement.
{"formula": "Cs2MnCl4F2", "space_group": "I4/mmm", "property": "effective masses", "method": {"name": "r²SCAN+U+rVV10 without spin–orbit coupling or phonons, as the bare bands' conductivity masses, averaged over each edge's carriers at 300 K", "program": "The DFT code and BoltzTraP2 26.3.1"}, "notes": ["A carrier's mass is the harmonic mean over directions.", "The distance to the next band is the least at one k-point, among the states within 0.1 eV of the edge.", "The moments are held in their order, which a real crystal may have lost at 300 K. Another order, even of nearly the same energy, can halve or double a heavy mass.", "Values are capped at 50 mₑ. A heavier mass is only rough, and the interpolation's noise can make it far too light.", "These masses can depend strongly on the U, and with the same U two codes differed by a quarter in one of our tests. Real carriers in such a crystal may hop as small polarons, which are left out.", "The remaining notes are on the crystal's structure and ground state.", "In our tests on five chlorides and bromides, the gap in r²SCAN with a U was up to 1.5 eV too narrow. We have tested no fluoride, whose gap may be several eV too narrow.", "r²SCAN+U+rVV10 can choose the wrong magnetic order, or give one to a crystal that really has none."], "caution": "Some of these results are doubtful; see the notes after them.", "values": {"electron_mass_mₑ": 5.0, "electron_masses_by_direction_mₑ": {"in the ab plane": 3.3, "along c": "over 50"}, "electron_density_of_states_mass_mₑ": 7.1, "effective_density_of_conduction_states_at_300_K_per_cm3": 4.8e+20, "distance_to_the_next_conduction_band_of_its_spin_eV": 0.7, "hole_mass_mₑ": 1.5, "hole_masses_by_direction_mₑ": {"in the ab plane": 1.0, "along c": "over 50"}, "hole_density_of_states_mass_mₑ": 3.4, "effective_density_of_valence_states_at_300_K_per_cm3": 1.6e+20, "distance_to_the_next_valence_band_of_its_spin_eV": 0.4}, "structure": {"cell": {"a": 6.778, "c": 10.309}, "sites": [["Cs", "4d", 0, 0.5, 0.25], ["Mn", "2a", 0, 0, 0], ["Cl", "8h", 0.2393, 0.2393, 0], ["F", "4e", 0, 0, 0.1757]], "relaxed_in": "r²SCAN+U+rVV10 (U = 1.7 eV on Mn)", "starting_structure": "a calculated one, made by putting other elements into a structure from the Materials Project or the Crystallography Open Database and relaxing it with the learned potential PET-OMat"}, "ground_state": {"method": "r²SCAN+U+rVV10", "program": "dft", "energy_above_hull_meV_per_atom": 31, "magnetic_order": "antiferromagnetic"}, "notes_on_the_results": {"notes": ["Electrons: 3.32 mₑ in the ab plane and 2000 along c, with a harmonic mean of 4.97. Their density-of-states mass, with all bands and valleys, is 7.12 mₑ. At the edge's own wavevector, the next band of its spin lies 0.74 eV higher. Among the states within 0.1 eV of the edge, that vertical distance falls to about 0.70 eV.", "Holes: 1.01 mₑ in the ab plane and 410 along c, with a harmonic mean of 1.52. Their density-of-states mass, with all bands and valleys, is 3.41 mₑ. At the edge's own wavevector, the next band of its spin lies 0.50 eV lower. Among the states within 0.1 eV of the edge, that vertical distance falls to about 0.40 eV.", "The gap of these bands, 1.25 eV, is well under HSE06's, 2.15, but HSE06 can overstate the gaps of such compounds, so either may be the nearer.", "The magnetic cell is twice as large as the crystal's primitive cell. That folds the bands, so the next band can be the same one, brought from another wavevector.", "The remaining notes are on the crystal's structure and ground state.", "The crystal's relaxation began in space group Fmmm with 9 atoms in the primitive cell, and ended within 0.03 Å of the higher symmetry of space group I4/mmm."], "on_the_method": {"known_error": "We have no test on magnets or on bands as narrow as its electrons', whose masses depend strongly on the functional and the U, and whose real carriers often hop as small polarons."}}, "run_times": {"this_property": ["r²SCAN+U+rVV10 single point with band energies, 5 runs (18 atoms, 96 k-points, spin-polarised): from 31 s (bands at 151 k-points) to 46 s (bands at 320 k-points) on 16 vCPUs, summing to 3.3 min.", "BoltzTraP2, band interpolation and Boltzmann transport (18 atoms, 10 bands, 410 irreducible k-points): 4 s on 4 vCPUs (AMD EPYC).", "Together these used 53 vCPU-minutes."]}}